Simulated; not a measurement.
{"title": "GeI₂ leaving (*Ge)(*GeH)GeI₂, on Ge(110), with one H on each top Ge atom (after 1 HI)", "sort": "desorption of a product", "process": "chemical etching, by neutral molecules or atoms in a vacuum, with no ions, light or solvent", "equation": "(*Ge)(*GeH)GeI₂ → the surface without it + GeI₂(g)", "notation": "A star marks an atom that is bound to the rest of the solid, a dot a dangling bond, and (g) one molecule or atom in the gas.", "surface": "Ge(110), with one H on each top Ge atom. On the reacting Ge atom, I took the place of H. The surface had already been through (*Ge)(*GeH)₂GeI + HI(g) → (*Ge)(*GeH)GeI₂ + *GeH₂. Each earlier step gave the lowest such product that a search found, whatever its barrier.", "series": [{"series": "A surface atom desorbs with its end groups (the atom's end groups: I₂; the atom's bonds to the solid: 2; the earlier steps: 1 × HI; what leaves with it: I₂)", "what_changes": "the surface and its site", "here": "Ge(110), with one H on each top Ge atom; site 1; (*Ge)(*GeH)GeI₂"}, {"series": "A surface atom desorbs with its end groups (the surface: Ge(110), with one H on each top Ge atom; the site: 1; the atom's end groups: X₂; the atom's bonds to the solid: 2; the earlier steps: 1 × HX; what leaves with it: X₂)", "what_changes": "the halogen X", "here": "I"}], "method": {"slab": "The slab was cut from the bulk crystal, with 5 atomic layers and an H-capped back. The lowest layer and its H are held. For this record DFT relaxed all but the 24 held atoms of the slab's 86 (Ge₆₀H₂₄I₂), in a periodic cell of 12.00 by 11.31 Å at 90° (1.36 nm²) that is 25 Å high. The cell's sides and the held atoms' places were set beforehand, with our DFT code, another plane-wave PAW code.", "dft": "Plane-wave PAW DFT in VASP 6.6.1, with a cutoff of 500 eV, a 2×2 mesh of k-points shifted from Γ by 0.5 and 0.5 of a step, Gaussian smearing of 0.01 eV and a dipole correction. Each gas is one molecule in a box, at the same cutoff. The PAW datasets are VASP's Ge_GW, Ge_d, H_GW and I, whose projectors are applied in real space on slabs. Of an element's two, the one with the d shell as valence is for its atoms in the bonds that the search named, those that leave, those bound to N, O or F before the step, and a gas's. Structures were converged on r²SCAN+rVV10's own forces, to 0.045 eV/Å unless a doubt says otherwise, by our optimiser, in which a learned potential only chooses the next point. Each energy is then a single point from a fresh start, with its total moment held at a whole number. Where a closed shell on a slab had orbitals that polarise easily, or a narrow gap, a start with opposed moments was tried too, and a triplet if that won, if the gap was narrow or, in r²SCAN+rVV10, if one atom had filled and empty levels close together. A molecule with a small gap was tried at other total moments. Other methods began from r²SCAN+rVV10's moments, and on a slab kept an open shell's total. The lowest state is given, and that search can miss a lower one. The values in HSE06-D3(BJ), rev-vdW-DF2 and RPBE are such single points on r²SCAN+rVV10's structures, and not those methods' own minima or saddles. RPBE has no dispersion term, so can put a state that dispersion binds, as it does a large adsorbed molecule, far too high. Short launches in RPBE start each run, seed its spins, and print the charges of r²SCAN+rVV10's orbitals, which they then hold still. Their energies and forces, of which VASP can warn, aren't used. HSE06's exact exchange is on VASP's coarser grid (PRECFOCK = Fast), which by an estimate puts about 1% of such cases off by 0.02 to 0.05 eV, or over 10% of a small value.", "search": "Paths were searched with the potential PET-MAD (PET-MAD-S 1.6, learned from r²SCAN without spin), with D3(BJ) added. From 2 choices of reacting atoms it relaxed 95 poses with the bonds half made, tried to climb from 3 of them to saddles, and drove the bonds from 10 other starts, and found 11 paths, repeats included. The choices were of these sorts: directly; with its two neighbours drawn together. 6 of the lowest paths were then tried in DFT. The record gives the lowest, preferring those without side reactions. Each saddle has a negative curvature in DFT, and was followed down on both sides. A lower path, or another reaction altogether, may exist. Beside those counts, a second search from 23 new starts, with another learned potential, offered DFT two further paths. The lowest product was also sought by a second search, from new starts.", "clusters": "A value “on a cluster” is the slab's in HSE06-D3(BJ), plus the named method's less HSE06-D3(BJ)'s on H16Ge11I2, which is cut from each structure around the reacting atoms, with H on its 14 cut bonds. A gas is its own cluster. Those runs are PySCF's, all-electron and scalar-relativistic (X2C), with density fitting and no counterpoise correction. The functionals are in x2c-TZVPPall with added diffuse functions, and the VV10 and rVV10 terms are evaluated on densities that were converged without them. Whatever the cluster leaves out, such as most of a molecule's binding by dispersion, stays the hybrid's. As a test of the cut, the change from r²SCAN+rVV10 to HSE06-D3(BJ) in the reaction energy differs by 0.31 eV between cluster and slab, or 57% of that value. In six steps of deposition, ωB97M-V's values on a cluster lay a mean 0.07 eV (6%) from its values on the whole slab in our DFT code, mostly binding more, and 0.19 eV (25%) for one adsorption.", "zero_point_terms": "They are harmonic, from the vibrations of 12 atoms at and around the reacting bonds, with all the others held. DFT's are from central differences of 0.03 Å, which soften the turning of an X–H, so that a free H₂'s or HF's reads up to about 200i cm⁻¹. "}, "known_errors": ["Against seven measured activation energies of eliminations from silanes, halodisilanes and germanes in the gas, r²SCAN+rVV10 with zero-point terms was off by 0.18 eV on average (8%), and missed our mark on the changes between like reactions (0.28 eV off, or about 100% of their mean size). On those molecules ωB97M-V (7%) and CCSD(T) (5%) met our marks. Taking SiF₂, SiCl₂, GeCl₂ or GeBr₂ out of a whole dimer on a perfect (100) terrace needed about twice the energy that their measured desorption temperatures imply (2.1 eV or 93% more, for an assumed prefactor of 10¹⁴ per second), which missed our mark, so a real face probably loses them by another route. These checks, and any counts of repeated searches, are from calculations in our DFT code, another code. The quickest 26 of 28 steps that were searched afresh in both codes had the same sort of outcome, though in one a search found only a part of the path. Their r²SCAN+rVV10 barriers and other energies differed by a mean 0.018 eV (under 2%), and by at most 0.05 eV but for two reaction energies (0.13 and 0.28 eV), whose searches probably found different products. The other 2 weren't compared.", "In a random 44 steps with a whole barrier, a harder search from another seed moved that by a mean 0.04 eV (3%), and lowered no highest saddle by over 0.05 eV, but in two it found only a barrier 0.3 or 0.5 eV (5 or 48%) higher. Of eight with a partial or stray path, it lowered one by 1.05 eV (75% of those barriers' mean). Of 11 with no barrier, it gave a saddle in one. ", "Energies are electronic ones, extrapolated to no smearing, with no zero-point, thermal or entropy terms and no spin–orbit coupling. They hold for this slab and coverage, and the slab's size wasn't varied for this case.", "A surface that earlier steps prepared may not be in its lowest form. ", "An earlier step can leave the site far uphill, by up to 4 eV on diamond and SiC and about 1 eV on H-ended (110) faces of Si and Ge. The next step can relieve that strain, which may then be half or more of its reaction energy."], "reacting_bonds": {"mechanism_searched": "The reacting Ge atom and its I₂ are drawn away from every atom that holds them.", "site_and_mechanism": "with its two neighbours drawn together", "bonds_to_break": ["Ge49–Ge45", "Ge49–Ge57"], "pairs_that_the_search_drew_together": ["Ge45–Ge57"]}, "outcome": "One saddle was found on the path.", "values": [{"quantity": "barrier", "definition": "The energy of the saddle less that of the surface before the step.", "eV": {"r²SCAN+rVV10": 0.79, "HSE06-D3(BJ)": 1.0, "rev-vdW-DF2": 0.55, "RPBE": 0.15, "ωB97M-V on a cluster": null}, "agreement": "The slab's 3 methods with dispersion span 0.45 eV, or 57% of r²SCAN+rVV10's value.", "zero_point_term_to_add_eV": {"r²SCAN+rVV10": -0.04}}, {"quantity": "reverse barrier", "definition": "The energy of the saddle less that of the path's end.", "eV": {"r²SCAN+rVV10": 0.9, "HSE06-D3(BJ)": 0.92, "rev-vdW-DF2": 0.95, "RPBE": 1.06, "ωB97M-V on a cluster": null}, "agreement": "The slab's 3 methods with dispersion span 0.05 eV, or 6% of r²SCAN+rVV10's value.", "zero_point_term_to_add_eV": {"r²SCAN+rVV10": 0.0}}, {"quantity": "largest rise", "definition": "Each method's own largest rise from one state to a later one, between the reactants and the products, among the states that it calculated. In r²SCAN+rVV10 it's from the surface before the step to the saddle.", "eV": {"r²SCAN+rVV10": 0.79, "HSE06-D3(BJ)": 1.0, "rev-vdW-DF2": 0.66, "RPBE": 0.15, "ωB97M-V on a cluster": null}, "agreement": "The slab's 3 methods with dispersion span 0.34 eV, or 43% of r²SCAN+rVV10's value.", "zero_point_term_to_add_eV": {"r²SCAN+rVV10": -0.04}}, {"quantity": "reaction energy", "definition": "The energy of the products apart less that of the surface before the step. It's negative where the step releases energy. The surface after is the lowest of 2 relaxed forms.", "eV": {"r²SCAN+rVV10": 0.55, "HSE06-D3(BJ)": 1.0, "rev-vdW-DF2": 0.26, "RPBE": -1.03, "ωB97M-V on a cluster": 0.72}, "agreement": "The slab's 3 methods with dispersion agree on the sign, and span 0.74 eV, or 135% of r²SCAN+rVV10's value. RPBE, without dispersion, has the opposite sign to r²SCAN+rVV10.", "zero_point_term_to_add_eV": {"r²SCAN+rVV10": -0.03}}, {"quantity": "reaction energy before anything leaves", "definition": "The energy of the path's end less that of the surface before the step.", "eV": {"r²SCAN+rVV10": -0.11, "HSE06-D3(BJ)": 0.07, "rev-vdW-DF2": -0.4, "RPBE": -0.9, "ωB97M-V on a cluster": -0.02}, "agreement": "The slab's 3 methods with dispersion disagree on the sign, and span 0.47 eV, or 427% of r²SCAN+rVV10's value. RPBE, without dispersion, has the same sign as r²SCAN+rVV10.", "zero_point_term_to_add_eV": {"r²SCAN+rVV10": -0.04}}, {"quantity": "desorption energy of what leaves", "definition": "The energy of the products apart less that of the path's end. It includes the surface's relaxation afterwards, and no barrier to it was searched for.", "eV": {"r²SCAN+rVV10": 0.67, "HSE06-D3(BJ)": 0.93, "rev-vdW-DF2": 0.66, "RPBE": -0.12, "ωB97M-V on a cluster": 0.74}, "agreement": "The slab's 3 methods with dispersion agree on the sign, and span 0.27 eV, or 40% of r²SCAN+rVV10's value. RPBE, without dispersion, has the opposite sign to r²SCAN+rVV10.", "zero_point_term_to_add_eV": {"r²SCAN+rVV10": 0.01}}], "rate_constants": {"about": "log₁₀ of rates in s⁻¹ over one saddle at one site, by harmonic transition-state theory. Each takes its method's energies, and r²SCAN+rVV10's quantum vibrations of the atoms that the zero-point terms cover, with those under 50 cm⁻¹ raised to that. The spread is that of the methods with dispersion. It isn't the whole error, since tunnelling, other paths, anharmonic motion and the other atoms' entropy are left out. None is given where a barrier is too low for the theory, or from a molecule that the method binds by under 3kT. They haven't been checked against measurements, and aren't rates of growth or etching.", "tables": [{"of": "From the surface before the step over the saddle.", "rates": [{"celsius": 25, "log10_per_second": {"r²SCAN+rVV10": 0.4, "HSE06-D3(BJ)": -3.1, "rev-vdW-DF2": 4.5, "RPBE": 11.2}, "spread_in_decades": 7.6}, {"celsius": 250, "log10_per_second": {"r²SCAN+rVV10": 6.1, "HSE06-D3(BJ)": 4.1, "rev-vdW-DF2": 8.4, "RPBE": null}, "spread_in_decades": 4.3}, {"celsius": 600, "log10_per_second": {"r²SCAN+rVV10": 9.1, "HSE06-D3(BJ)": 7.9, "rev-vdW-DF2": 10.5, "RPBE": null}, "spread_in_decades": 2.6}]}, {"of": "Backwards from the path's end over the saddle.", "rates": [{"celsius": 25, "log10_per_second": {"r²SCAN+rVV10": -2.6, "HSE06-D3(BJ)": -2.9, "rev-vdW-DF2": -3.4, "RPBE": null}, "spread_in_decades": 0.8}, {"celsius": 250, "log10_per_second": {"r²SCAN+rVV10": 4.1, "HSE06-D3(BJ)": 3.9, "rev-vdW-DF2": 3.6, "RPBE": null}, "spread_in_decades": 0.5}, {"celsius": 600, "log10_per_second": {"r²SCAN+rVV10": 7.6, "HSE06-D3(BJ)": 7.5, "rev-vdW-DF2": 7.3, "RPBE": null}, "spread_in_decades": 0.3}]}]}, "notes": ["A separate search over sites and conformers found no product of this equation alone that lies more than 0.05 eV below this path's.", "ωB97M-V on a cluster gave no energy for the saddle. A closed shell or a doublet on the cluster can't stand for the slab's spin."], "states": {"about": "All of these are r²SCAN+rVV10's, unless a key names another method. An atom's number is its place in the cell, and a bonded neighbour is any atom within about 1.3 times the sum of the covalent radii, which at a saddle can be a mere contact. Energies count from the surface before the step, with any arriving gas far away. An imaginary wavenumber is from DFT's curvature along a direction that the optimiser's model gave, so its size is roughly a lower limit. Stiff vibrations are the harmonic ones above 1300 cm⁻¹, of the atoms around the reacting bonds alone. An atom's moment is that within its Voronoi cell. A slab's gap and edges are those of the whole thin slab at its k-points, surface states and underside included, so they aren't the material's own. Those points omit Γ, so they can overstate even the slab's gap, and serve only to compare states. Where a molecule has no bound empty level, its LUMO is a state of its box. The dipole is the whole cell's, and is positive where its positive end is on top. Bader's charges are left out where their basins were doubtful, and on a slab with covalent bonds between like atoms, where their signs can mislead. Hirshfeld's are on another scale, and are usually several times smaller. ", "in_order": [{"state": "the surface before the step", "is": "a minimum", "energy_eV": 0.0, "lengths_Å": {"Ge49–Ge45": 2.68, "Ge49–Ge57": 2.49, "Ge45–Ge57": 4.02}, "stiff_vibrations_per_cm": [2050, 2139], "bonded_neighbours_Å": {"Ge45": "Ge39 2.45, Ge37 2.47, Ge28 2.56, Ge49 2.68", "Ge49": "Ge57 2.49, Ge45 2.68, I85 2.61, I84 2.68", "Ge57": "H80 1.54, Ge51 2.44, Ge40 2.49, Ge49 2.49"}, "hirshfeld_charges_e": {"Ge45": 0.03, "Ge49": 0.14, "Ge57": 0.07}, "gap_eV": {"r²SCAN+rVV10": 1.1, "HSE06-D3(BJ)": 1.47}, "band_edges_from_the_vacuum_eV": {"r²SCAN+rVV10": {"highest_filled": -5.39, "lowest_empty": -4.29}, "HSE06-D3(BJ)": {"highest_filled": -5.58, "lowest_empty": -4.1}}, "dipole_e_Å": -0.36}, {"state": "the path's start", "is": "a minimum", "energy_eV": 0.01, "lengths_Å": {"Ge49–Ge45": 2.67, "Ge49–Ge57": 2.48, "Ge45–Ge57": 4.03}}, {"state": "the saddle", "is": "a saddle", "energy_eV": 0.79, "lengths_Å": {"Ge49–Ge45": 3.99, "Ge49–Ge57": 2.81, "Ge45–Ge57": 3.8}, "stiff_vibrations_per_cm": [2013, 2075], "bonded_neighbours_Å": {"Ge45": "Ge39 2.44, Ge28 2.45, Ge37 2.46", "Ge49": "I84 2.60, I85 2.60, Ge57 2.81", "Ge57": "H80 1.55, Ge51 2.43, Ge40 2.48, Ge49 2.81"}, "hirshfeld_charges_e": {"Ge45": 0.02, "Ge49": 0.18, "Ge57": 0.05}, "moments_muB": {"cell": 0.0, "Ge45": 0.45, "Ge57": -0.25, "Ge49": -0.17}, "gap_eV": {"r²SCAN+rVV10": 0.43, "HSE06-D3(BJ)": 0.72}, "dipole_e_Å": -0.51}, {"state": "the path's end", "is": "a minimum", "energy_eV": -0.11, "lengths_Å": {"Ge49–Ge45": 4.82, "Ge49–Ge57": 3.2, "Ge45–Ge57": 2.63}, "stiff_vibrations_per_cm": [1680, 2056], "bonded_neighbours_Å": {"Ge45": "Ge39 2.44, Ge28 2.45, Ge37 2.56, Ge57 2.63", "Ge49": "I85 2.60, I84 2.62", "Ge57": "H80 1.60, Ge51 2.46, Ge40 2.53, Ge45 2.63"}, "hirshfeld_charges_e": {"Ge45": 0.02, "Ge49": 0.21, "Ge57": 0.09}, "gap_eV": {"r²SCAN+rVV10": 1.32, "HSE06-D3(BJ)": 1.67}, "dipole_e_Å": -0.48}, {"state": "the surface after the step", "is": "a minimum", "lengths_Å": {"Ge45–Ge57": 2.64}, "stiff_vibrations_per_cm": [2061, 2066], "bonded_neighbours_Å": {"Ge45": "Ge28 2.45, Ge39 2.45, Ge37 2.58, Ge57 2.64", "Ge57": "H80 1.54, Ge51 2.45, Ge40 2.49, Ge45 2.64"}, "hirshfeld_charges_e": {"Ge45": 0.02, "Ge57": 0.08}, "gap_eV": {"r²SCAN+rVV10": 1.41, "HSE06-D3(BJ)": 1.76}, "band_edges_from_the_vacuum_eV": {"r²SCAN+rVV10": {"highest_filled": -5.02, "lowest_empty": -3.61}, "HSE06-D3(BJ)": {"highest_filled": -5.18, "lowest_empty": -3.42}}, "dipole_e_Å": -0.02}, {"state": "the leaving gas", "is": "a molecule of GeI₂", "bonded_neighbours_Å": {"Ge49": "I85 2.56, I84 2.56"}, "hirshfeld_charges_e": {"Ge49": 0.24}, "homo_lumo_gap_eV": {"r²SCAN+rVV10": 2.62, "HSE06-D3(BJ)": 3.25}}]}, "structures": {"about": "Positions in Å of the reacting groups and the atoms that hold them, with the vacuum along +z. The minima and saddles are r²SCAN+rVV10's. The slab is periodic in its plane, so two bonded atoms may be printed a cell apart.", "the path's start": "Ge28 6.01 1.38 11.41; Ge37 4.01 -1.43 13.34; Ge39 8.07 -1.50 13.28; Ge40 7.96 4.18 13.28; Ge45 6.08 -0.10 13.49; Ge49 6.58 0.97 15.88; Ge51 10.16 1.48 15.13; Ge57 8.13 2.83 15.36; H80 8.28 3.77 16.57; I84 8.15 0.00 17.84; I85 4.66 0.95 17.65", "the saddle": "Ge28 6.00 1.40 11.25; Ge37 4.03 -1.39 13.29; Ge39 8.02 -1.41 13.26; Ge40 7.94 4.15 13.26; Ge45 6.05 0.03 13.27; Ge49 7.21 0.63 17.03; Ge51 10.09 1.40 15.18; Ge57 7.99 2.64 15.22; H80 7.92 3.61 16.43; I84 8.63 1.51 19.02; I85 4.85 0.58 18.14", "the path's end": "Ge28 6.02 1.41 11.20; Ge37 4.12 -1.23 13.38; Ge39 8.05 -1.46 13.18; Ge40 7.85 4.13 13.26; Ge45 6.25 0.19 13.31; Ge49 7.45 1.48 17.80; Ge51 9.83 1.29 15.11; Ge57 7.53 2.05 14.65; H80 6.85 2.28 16.08; I84 8.48 3.84 18.29; I85 5.04 1.64 18.78"}, "run_times": ["search for the lowest product with the learned potential PET-MAD and D3(BJ), 2 runs (86 atoms): 142 to 172 s each on 16 vCPUs (AMD EPYC, Intel Xeon).", "relaxations with the learned potential PET-MAD and D3(BJ) (86 atoms): 137 s on 8 vCPUs (Intel Xeon).", "search for the step's paths with the learned potential PET-MAD and D3(BJ) (86 atoms): 499 s on 16 vCPUs (AMD EPYC).", "starts for a second search with the learned potential PET-MAD and D3(BJ) (86 atoms): 136 s on 8 vCPUs (Intel Xeon).", "searches for saddles and their ends with a learned potential, and not DFT (86 atoms): 22 s on one shared H100.", "single points on a second search's paths with the learned potential PET-MAD and D3(BJ) (86 atoms): 35 s on 4 vCPUs (AMD EPYC).", "first guesses at the step's saddles with the learned potential PET-MAD and D3(BJ) (86 atoms): 181 s on 16 vCPUs (AMD EPYC).", "relaxations with a learned potential, and not DFT (83 atoms): 11 s on one shared H100.", "checks of the proposed structures with the learned potential PET-MAD and D3(BJ) (86 atoms): 20 s on 8 vCPUs (Intel Xeon).", "single points of a molecule or a capped cluster in HSE06-D3(BJ), ωB97M-V, r²SCAN+rVV10, in a triple-zeta basis, in PySCF, 2 runs (29 atoms): 552 to 620 s each on 32 vCPUs (AMD EPYC, Intel Xeon).", "single points of a molecule or a capped cluster in HSE06-D3(BJ), ωB97M-V, r²SCAN+rVV10, in a triple-zeta basis, in PySCF (26 atoms): 388 s on 16 vCPUs (AMD EPYC).", "single points of a molecule or a capped cluster in HSE06-D3(BJ), ωB97M-V, r²SCAN+rVV10, in a triple-zeta basis, in PySCF (3 atoms): 37 s on 8 vCPUs (Intel Xeon)."]}